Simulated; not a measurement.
{"formula": "Rb2LiDyBr6", "space_group": "Fm-3m", "property": "large polarons", "method": {"name": "r²SCAN+rVV10, by Fröhlich's model and Feynman's solution of it, from the band masses, the Born charges and the vibrations at Γ, with the response to a field in r²SCAN", "program": "our DFT code", "known_error": "In our tests on six simple semiconductors and halides, the electrons' coupling lay within 20% of the value that follows from measurements in five (listed by Devreese, arXiv:cond-mat/0004497) and was half of it in CuCl (whose measured phonon we took from memory), and holes, edges of d or f bands and compounds of Pb, Bi or Po weren't tested; none of those tests used our PAW files with 4f in the core."}, "notes": ["Spin–orbit coupling is left out. Where an edge is made of the levels of Br, other than s levels, it can change that carrier's mass severalfold, and the other values change with the mass.", "With 4f held in the core, the band edges are those of the other electrons, and the real crystal may have a 4f level between them.", "Masses are in electron masses, at the polar phonons' energy from each band edge, and α is the Fröhlich coupling. The model leaves out short-range forces, which can trap a carrier whatever its α.", "The remaining notes are on the crystal's structure and ground state.", "Dy is calculated as trivalent, with its 4f electrons held in the core, so their moment and levels are left out. Its PAW file is pslibrary's, regenerated with an added f projector that was set by agreement with VASP.", "The gap in r²SCAN+rVV10 is usually too narrow, but the 4f levels that are left out, above all Pr's and Tb's, can really lie inside a wide gap, and make the real one narrower still."], "caution": "Some of these results are doubtful; see the notes after them.", "values": {"electron_frohlich_coupling": null, "electron_polaron_binding_meV": null, "electron_polaron_mass_m_e": null, "hole_frohlich_coupling": null, "hole_polaron_binding_meV": null, "hole_polaron_mass_m_e": null, "mean_longitudinal_polar_phonon_meV": null}, "structure": {"cell": {"a": 10.848}, "sites": [["Rb", "8c", 0.25, 0.25, 0.25], ["Li", "4a", 0, 0, 0], ["Dy", "4b", 0.5, 0.5, 0.5], ["Br", "24e", 0.246, 0, 0]], "relaxed_in": "r²SCAN+rVV10", "starting_structure": "a calculated one from the Materials Project"}, "ground_state": {"method": "r²SCAN+rVV10", "program": "our DFT code", "energy_above_hull_meV_per_atom": 11, "magnetic_order_without_4f_moments": "none"}, "notes_on_the_results": {"notes": ["A vibration at Γ is imaginary, at 30i cm⁻¹, so the crystal would distort. That vibration's kinetic energy is 100% Br.", "ε∞ is 3.08. What follows is for the undistorted crystal, and leaves out any vibration that stays imaginary with the long wave's own field. By the others, 1/ε∞ − 1/ε₀, as a mean over directions, is 0.239. The longitudinal polar modes that screen most lie between 7 and 33 meV. One mean stands for them only roughly. Of all this, only ε∞ counts as a value.", "Electrons, at Γ: the conductivity mass is 1.3, and α uses ⟨√m⟩² = 1.3, over 3 bands. Summed over the polar modes, α is 7.77, and with a mean phonon of 18 meV the length √(ħ/2mω) is 12.8 Å. The polaron is bound by 169 meV, and its mass is 42. The bands' mixing, which is left out, would make the polaron heavier. By direction and band, the masses run from about 0.76 to 4.6 or more, so one mass stands for them only roughly. The polaron's binding and mass are unsure, since so strongly coupled a carrier may well trap itself and hop, which a large polaron's model doesn't describe. None of these numbers for the electrons counts as a value, since the crystal would distort.", "Holes, at Γ: the conductivity mass is 1.5, and α uses ⟨√m⟩² = 1.7, over 3 bands. Summed over the polar modes, α is 8.86, and with a mean phonon of 18 meV the length √(ħ/2mω) is 11.3 Å. The polaron is bound by 204 meV, and its mass is 130. The bands' mixing, which is left out, would make the polaron heavier. By direction and band, the masses run from about 0.80 to 16 or more, so one mass stands for them only roughly. The polaron's binding and mass are unsure, since so strongly coupled a carrier may well trap itself and hop, which a large polaron's model doesn't describe. At 0.58 Å⁻¹ from this edge the band is still within 0.02 eV of it, where even the heaviest fitted mass would put it 0.08 eV away. So the band is flatter along that way than the model takes it to be, or has another valley there, and these carriers' values are rough. None of these numbers for the holes counts as a value, since the crystal would distort."]}, "run_times": {"this_property": ["Our DFT code, r²SCAN+rVV10 finite-difference Γ-point phonons with their ground state (10 atoms, 3×3×3 k-mesh): 2.8 min on 16 vCPUs (AMD EPYC).", "Our DFT code, r²SCAN DFPT permittivity and Born charges with their ground state (10 atoms, 3×3×3 k-mesh, 4×4×4 k-mesh for the field's response in a reduced basis, 8×8×8 k-mesh for the sum of the electric susceptibility): 2.7 min on 4 vCPUs (AMD EPYC).", "Our DFT code, r²SCAN+rVV10 single point with band energies (10 atoms, 3×3×3 k-mesh, bands at 49 k-points): 8 s on 16 vCPUs (Intel Xeon).", "Together these used 57 vCPU-minutes."]}}